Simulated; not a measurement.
{"formula": "CuFe5O8", "space_group": "F-43m", "property": "refractive index and optical absorption", "method": {"name": "r²SCAN+U by independent particles, moved to HSE06's gap, without excitons, local fields, phonons or spin–orbit coupling", "program": "dft", "known_error": "We have no test on magnets, and in our tests on 54 other crystals with direct gaps over 1.2 eV, it missed the refractive index measured below the gap by 3% on average."}, "notes": ["Those differ slightly, which adds to the error of any difference between the runs, and can by itself fail a check.", "HSE06 can hold up moments and open a false gap in a compound that is really a metal, as many with one d electron or a mixed valence are.", "The onsets share the error of HSE06's gap. In our tests on 44 magnetic insulators of 3d metals, HSE06 missed the measured gap, mostly an edge of absorption, by 0.7 eV on average, and was usually too wide.", "The remaining notes are on the crystal's structure and ground state.", "r²SCAN binds monovalent Cu in oxides too weakly against divalent Cu and the metal, by about 0.1 eV for each Cu atom in our test against measurement. So it makes Cu₂O unstable against CuO and Cu, though the real one is stable.", "r²SCAN+U can choose the wrong magnetic order, or give one to a crystal that really has none."], "caution": "Some of these results are doubtful; see the notes after them.", "structure": {"cell": {"a": 8.433}, "sites": [["Cu", "4a", 0, 0, 0], ["Fe", "4c", 0.25, 0.25, 0.25], ["Fe", "16e", 0.6276, 0.6276, 0.6276], ["O", "16e", 0.3813, 0.3813, 0.3813], ["O", "16e", 0.8644, 0.8644, 0.8644]], "relaxed_in": "r²SCAN+U (U = 2.5 eV on Fe)", "starting_structure": "a calculated one from the Alexandria database"}, "values": {"refractive_index_at_long_wavelengths": 2.78, "electronic_permittivity": 7.75, "refractive_index_at_589_nm": 2.05, "abbe_number": null, "onset_of_direct_absorption_at_1_per_μm_eV": 1.0, "onset_above_band_gap_eV": 0.22, "onset_of_direct_absorption_at_10_per_μm_eV": 1.46, "direct_absorption_at_589_nm_per_μm": 17, "efficiency_of_an_ideal_solar_cell_0.5_μm_thick_by_direct_absorption_percent": 22.7}, "ground_state": {"method": "r²SCAN+U", "program": "dft", "energy_above_hull_meV_per_atom": 56, "magnetic_order": "ferrimagnetic"}, "notes_on_the_results": {"notes": ["Every transition is moved up by 0.60 eV, which makes the least direct gap 0.79 eV, as in HSE06. That is also its band gap.", "The transition across r²SCAN+U's least direct gap, at Γ, is forbidden or nearly so: its Kane energy 2|p|²/m is under 0.01 eV. The first transition at that point whose mean Kane energy is 1 eV or more lies 2.45 eV higher.", "Up to 8 eV, the mean ε₂, smoothed, has peaks of 7.9 at 1.7 eV, 3.4 at 3.2 eV, 4.7 at 4.6 eV and 6.6 at 6.5 eV.", "Light of 589 nm lies above the direct gap, so the index there is the real part of a complex one, which we haven't tested and which can change fast with the wavelength. The index doesn't rise from 656 nm to 486, where it is 2.46 and 2.15, so it has no Abbe number.", "Sunlight (AM1.5G) offers 55.4 mA/cm² above the band gap of 0.79 eV, of which a film 500 nm thick on a mirror, with no reflection at its front, absorbs 49.3. With only the radiative loss of a perfect absorber with that gap, a film's efficiency would be 22.7%. That is as uncertain as the absorption near the edge.", "The shift exceeds the gap that it corrects, so the strength of the absorption near the edge is uncertain. Where that absorption is strong, the index is uncertain too, even at long wavelengths. In a magnet one shift for all transitions is crude, and those within an ion's own shell, which colour many such crystals, are missing.", "The remaining notes are on the crystal's structure and ground state.", "Learned potentials relaxed some other structures of this formula and put them higher, and DFT didn't calculate them, so one may still be lower.", "The crystal has moments on Cu, which has no U, and in our tests on such compounds so narrow a gap in r²SCAN+U was typically a seventh of HSE06's."]}, "run_times": {"this_property": ["HSE06 single point (14 atoms, 4×4×4 k-mesh, spin-polarised): 46 s on 16 vCPUs (AMD EPYC).", "PBEsol+U single point (14 atoms, 16 k-points, spin-polarised): 7 s on 4 vCPUs (AMD EPYC).", "HSE06 single point (14 atoms, 4×4×4 k-mesh, spin-polarised): 47 s on 16 vCPUs (AMD EPYC).", "HSE06 single point with band energies (14 atoms, 4×4×4 k-mesh, bands at 2 k-points, spin-polarised): 79 s on 16 vCPUs (AMD EPYC).", "r²SCAN+U single point with independent-particle optics, 2 runs (14 atoms, 7×7×7 k-mesh, spin-polarised): 75 s (1 k-point for the optics, 42 empty bands) and 12 min (61 empty bands) on 4 vCPUs (AMD EPYC).", "Together these used 99 vCPU-minutes."]}}